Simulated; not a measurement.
{"formula": "CaAsO2Cl", "space_group": "P2_1/m", "property": "relaxed structure and formation energy", "method": {"name": "r²SCAN", "program": "dft", "known_error": "On oxides and halides in our tests, it missed measured formation enthalpies by 0.07 eV per atom and volumes by 1% on average. Its competing phases and elements may have used any of our builds. Put on one zero, their energies agreed within 0.13 meV per atom in nine of ten, but about one magnetic run in fifty ended in another state."}, "notes": ["A learned potential took the relaxation's first steps, and DFT finished it. No distortion of lower symmetry was looked for, except any that an order of spins or orbitals brings, so the crystal may be unstable against one.", "The hull is built from a list of measured and predicted phases of these elements, in the same method. Most of those were relaxed by a learned potential and then loosely by DFT, which in a few left the potential's cell as it was.", "A label such as O1 counts that element's sites, in the structure's order.", "The formation energy is relative to fcc Ca, black As (not its usual form), O₂ molecules and Cl₂ molecules.", "Our list of phases has no other structure of this formula, so none was compared.", "The gap in r²SCAN is typically 20 to 30% too narrow, by our tests."], "structure": {"cell": {"a": 6.49, "b": 4.016, "c": 7.105, "beta": 104.74}, "sites": [["Ca", "2e", 0.1947, 0.25, 0.431], ["As", "2e", 0.1387, 0.25, 0.9121], ["O", "2e", 0.9533, 0.25, 0.0723], ["O", "2e", 0.9847, 0.25, 0.6688], ["Cl", "2e", 0.5702, 0.25, 0.3171]], "relaxed_in": "r²SCAN", "before_relaxation": {"source": "a calculated one from the Open Quantum Materials Database", "space_group": "P2_1/m", "cell": {"a": 6.433, "b": 4.024, "c": 7.151, "beta": 105.44}, "sites": [["Ca", "2e", 0.1958, 0.25, 0.4338], ["As", "2e", 0.1434, 0.25, 0.9127], ["O", "2e", 0.9532, 0.25, 0.074], ["O", "2e", 0.9847, 0.25, 0.6645], ["Cl", "2e", 0.5637, 0.25, 0.3119]]}}, "values": {"formation_energy_eV_per_atom": -2.176, "energy_above_hull_meV_per_atom": 33, "cohesive_energy_eV_per_atom": 4.56, "band_gap_eV": 3.97, "gap_is_direct": false, "least_direct_gap_eV": 4.56, "density_g_per_cm3": 3.38, "volume_Å3_per_atom": 17.91, "magnetic_order": "none", "dimensions_of_bonding": 3, "is_polar": false, "nearest_neighbours_Å": {"As–O": 1.76, "Ca–O": 2.34, "Ca–Cl": 2.76}, "neighbours": {"Ca": "4 O (2 at 2.34, 1 at 2.43 and 1 at 2.63 Å) and 3 Cl (1 at 2.76 and 2 at 2.86 Å)", "As": "4 O (1 at 1.76, 1 at 1.86 and 2 at 2.11 Å, the nearest two 108° apart)", "O1": "3 As (1 at 1.86 and 2 at 2.11 Å) and 1 Ca at 2.63 Å", "O2": "1 As at 1.76 Å and 3 Ca (2 at 2.34 and 1 at 2.43 Å)", "Cl": "3 Ca (1 at 2.76 and 2 at 2.86 Å)"}, "shortest_distances_of_other_pairs_Å": {"Ca–Ca": 3.56}, "lowest_mixture_of_other_formulas": [{"formula": "Ca2(AsO4)Cl", "space_group": "Pbcm", "share_of_atoms": 0.533, "formation_energy_eV_per_atom": -2.588, "structure_is_from": "the Materials Project"}, {"formula": "As2O3", "space_group": "P2_1/c", "share_of_atoms": 0.222, "formation_energy_eV_per_atom": -1.265, "structure_is_from": "the Materials Project"}, {"formula": "CaCl2", "space_group": "Pbcn", "share_of_atoms": 0.2, "formation_energy_eV_per_atom": -2.74, "structure_is_from": "the Materials Project"}, {"formula": "As", "share_of_atoms": 0.044}], "energy_above_that_mixture_meV_per_atom": 33}, "notes_on_the_results": {"notes": ["Through its 4 O and 3 Cl, Ca shares edges with 6 Ca and 2 As, and corners with 2 As. Through its 4 O, As shares edges with 2 Ca and 2 As, and corners with 2 Ca and 2 As (As–O–As 145°).", "The relaxed crystal is itself among the listed phases, one from OQMD.", "No moments survive from a start with parallel spins.", "The band gap is indirect, from a point near k = (0.29, 0, 0.23) to a point near k = (0.51, 0.37, −0.49). The least direct gap lies at a point near k = (0.33, 0.32, 0.25). Here k is in the reciprocal axes of the conventional cell."]}, "run_times": {"relaxation_and_ground_state": ["The learned potential PET-MAD, first guess at the structure, which DFT may not use (10 atoms): 10 s on 4 vCPUs (Intel Xeon).", "r²SCAN single point, 2 runs (10 atoms): 16 s (54 k-points, spin-polarised) and 17 s (210 k-points) on 4 vCPUs (Intel Xeon).", "r²SCAN relaxation (10 atoms, 54 k-points, 6 steps): 14 s on 4 vCPUs (Intel Xeon 6975P-C).", "r²SCAN single point with band energies (10 atoms, 54 k-points, bands at 126 k-points): 9 s on 16 vCPUs (Intel Xeon).", "r²SCAN single point with band energies, 2 runs (10 atoms, 54 k-points): 11 s (bands at 30 k-points) and 14 s (bands at 48 k-points) on 4 vCPUs (Intel Xeon).", "Together these used 7.9 vCPU-minutes."]}}